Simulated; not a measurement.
{"property": "core-level binding energies and their shifts (XPS)", "molecule": "Br2", "molecule_name": "bromine", "structure_from": "One conformer of a single free molecule, which r²SCAN+rVV10 in our DFT code relaxed from the learned potential OrbMol's. Some such vapours are largely dimers, and some of these compounds may never have been made.", "series": ["Core levels of the halogens, as free molecules, changing the halogen"], "definition": "A binding energy is the energy that takes one electron out of that atom's core shell, with the other electrons relaxed and the nuclei held, as in the main line of an X-ray photoelectron spectrum (XPS). It counts from the vacuum level. A shift is this line less the other, so that a positive one is a higher binding energy. Its initial-state part is the change in the depth of the shell's Kohn–Sham level without a hole, and its final-state part is the rest, which is negative where the hole is better screened. Satellites, multiplets and vibrations are left out.", "method": "Plane-wave PAW DFT in VASP 6.6.1, in r²SCAN, HSE06, RPBE and PBEsol, all on that one structure, with a cutoff of 450 eV, real-space projectors, Gaussian smearing of 0.05 eV and a cube 13 Å wide, with the Coulomb kernel cut off. The PAW file is Br_GW. Each energy is the difference of two self-consistent total energies, with and without the hole (ΔSCF). The hole is spherical and has no spin, and the rest of the core is frozen. The runs have no spin. The electron leaves the molecule. With a hole the bands' fillings are held, with few or no empty bands, so VASP's warnings of too few bands and of their order are expected. The energy is minimised until a step gains under 3 meV, or for at most 40 steps (twice, if those still gain over 30), in PBEsol from the ground state's orbitals, and then in each other functional from the last one's. That aims at the state which grows out of the ground state, though where the hole pulls an empty level down, electrons can drift into it. Charges are Bader's, from critic2, and count the hole's own. They're only a rough guide to a shift, since a hole makes its atom's basin swell, and the border between two atoms of one element moves easily.", "scale": "The calculation gives only differences, so each functional is made to match one measured line of each element, which no shift depends on: Br 3d5/2 at 77.36 eV in HBr gas (as given by Beach, 1985).", "known_errors": "Our lab check was on free molecules. r²SCAN missed 90 measured shifts between two gases or two atoms of one by 0.14 eV on average, or 7% of their mean size (HSE06 by 0.16 eV, RPBE by 0.21 eV and PBEsol by 0.17 eV), and by 0.8 at most, and had the right sign in 86 of the 86 of 0.2 eV or more. That met our own marks. On the molecules by which we chose the PAW files, r²SCAN's shifts differed on average from those of all-electron PySCF, whose whole core relaxes, by 0.08 eV for Br (3%; 4 molecules; 0.01 eV in the final-state part alone). A line also depends on its structure: bonds 0.02 Å shorter moved one molecule's Hf 4f by 0.22 eV.", "second_code": "PySCF repeated the shifts on the same structures, also with a spherical hole that has no spin, but always in the line's own shell, and with the whole core relaxed. Its r²SCAN has all electrons, scalar relativity (X2C), and Dyall's triple-zeta basis, with its core functions on the hole's atom. That missed 84 of our check's measured shifts by 0.14 eV on average, or 7%, where VASP's r²SCAN missed them by 0.13.", "lines": [{"line": "Br 3d5/2", "atom": "Br1", "which_is": "Br bonded to Br", "atoms_like_it_with_itself": 2, "bond_lengths_ang": {"Br": [2.29]}, "binding_energy_eV": {"r²SCAN": 77.47, "HSE06": 77.44, "RPBE": 77.39, "PBEsol": 77.47}, "shifts": [{"from": "free HBr's Br bonded to H", "eV": {"r²SCAN": 0.11, "HSE06": 0.08, "RPBE": 0.03, "PBEsol": 0.11}, "initial-state_part_in_r²SCAN_eV": 0.83, "final-state_part_in_r²SCAN_eV": -0.72}], "that_shift_in_PySCF": {"eV": {"r²SCAN": 0.1}}, "in_r²SCAN": {"bader_charge_without_and_with_the_hole_e": [0.0, 0.53]}}], "agreement_of_the_functionals": {"shifts_whose_sign_they_agree_on": 0, "shifts_whose_sign_they_disagree_on": 0, "other_shifts_within_0.1_eV_of_zero_in_one_or_more": 1, "their_mean_span": "0.08 eV, or 70% of the shifts' mean size"}, "structure": {"about": "In Å. The atoms with lines are numbered.", "atoms": ["Br1 0.00 0.00 0.00", "Br 2.28 0.21 -0.06"]}, "run_times": ["a molecule's ground state and core hole in PySCF, in r²SCAN (2 atoms): 23 s on 16 vCPUs (Intel Xeon)."]}